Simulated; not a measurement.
{"material": "amorphous Si₇₄C₂₀N₆ at 2.515 g/cm³", "nominal_atomic_percent": {"C": 20.0, "N": 6.0, "Si": 74.0}, "how_its_cells_were_made": "Learned potentials (NEPs) cooled 6 melts of about 100 atoms (starting temperature 3000 to 3400 K) at 7 to 470 K/ps, at the stated density. Of several coolings of each, the amorphous one of lowest energy was annealed by the learned potential PET-MAD. The amorphous ones were 6 from the NEP fitted to PBEsol. VASP, in r²SCAN+rVV10 without spin, then relaxed each glass's atoms at 0 K. Springs hindered gas molecules from forming while it was hot. The density is an input. So fast a quench leaves far more dangling bonds than a real film has, and the composition may really crystallise or unmix.", "cell": "Number 2 of 6. One cell's values scatter about the glass's.", "atoms_in_the_cell": {"C": 20, "N": 6, "Si": 74}, "structure": {"method": "A learned potential's quench, last relaxed in r²SCAN+rVV10 by our DFT code.", "cubic_cell_side_angstrom": 11.663, "positions_angstrom": {"C": [[9.16, 3.0, 5.09], [2.34, 2.24, 3.23], [1.97, 6.04, 5.13], [4.64, 9.7, 4.29], [2.64, 1.84, 0.05], [4.95, 8.83, 1.4], [2.03, 10.97, 3.81], [2.3, 10.43, 0.74], [4.46, 3.99, 5.02], [11.32, 9.54, 2.29], [10.79, 1.89, 7.59], [4.29, 0.92, 5.26], [5.01, 6.81, 3.72], [11.45, 1.37, 4.52], [3.0, 4.79, 11.44], [0.27, 4.24, 3.93], [11.16, 4.69, 6.79], [0.32, 0.37, 10.29], [1.96, 2.93, 6.39], [4.52, 0.35, 2.16]], "N": [[2.46, 8.36, 2.78], [8.48, 4.1, 7.82], [0.45, 0.62, 1.69], [0.64, 3.73, 0.98], [1.21, 3.2, 9.54], [9.96, 2.79, 2.28]], "Si": [[1.08, 7.61, 5.79], [8.21, 1.44, 4.4], [5.0, 10.11, 10.4], [1.48, 11.06, 9.13], [3.86, 9.32, 6.01], [4.27, 10.6, 0.93], [11.12, 7.95, 1.2], [0.57, 1.63, 6.3], [8.3, 11.26, 10.26], [7.93, 9.31, 3.0], [3.78, 11.61, 9.09], [4.23, 5.76, 10.54], [11.5, 2.09, 9.4], [1.51, 7.12, 8.07], [3.92, 5.86, 5.05], [3.37, 5.75, 8.38], [6.15, 1.49, 5.65], [2.24, 8.85, 11.42], [6.48, 4.91, 10.78], [8.47, 10.58, 8.02], [9.5, 6.95, 9.27], [10.28, 7.69, 5.35], [2.67, 3.34, 8.33], [10.19, 9.54, 3.84], [1.43, 0.42, 0.22], [1.52, 3.76, 2.55], [9.83, 3.39, 6.88], [3.92, 11.38, 3.84], [1.05, 8.82, 9.51], [10.23, 0.08, 7.16], [8.86, 6.33, 3.95], [6.7, 11.09, 6.64], [5.65, 2.02, 2.02], [10.59, 2.94, 3.91], [4.55, 7.17, 6.92], [1.59, 9.85, 2.42], [3.91, 2.0, 10.22], [11.22, 5.92, 8.02], [6.74, 7.4, 4.42], [7.18, 4.77, 6.83], [7.92, 4.34, 4.68], [9.57, 6.08, 1.7], [0.99, 4.44, 5.74], [10.7, 8.53, 10.61], [1.09, 0.87, 3.33], [6.8, 8.56, 1.05], [10.5, 10.9, 10.86], [8.49, 4.74, 9.45], [4.31, 7.99, 11.45], [7.2, 9.22, 10.47], [4.4, 11.42, 6.86], [7.24, 6.22, 0.95], [9.74, 3.14, 10.65], [1.69, 7.09, 1.85], [10.06, 0.06, 4.85], [0.78, 11.11, 6.98], [5.24, 3.45, 6.79], [5.37, 5.58, 2.34], [5.96, 2.67, 11.41], [4.22, 8.37, 3.04], [8.83, 8.25, 7.4], [6.47, 9.86, 4.64], [3.13, 5.2, 1.54], [1.78, 3.48, 11.25], [8.92, 1.37, 2.01], [0.7, 6.02, 3.73], [5.82, 3.73, 3.67], [3.44, 1.87, 1.75], [8.06, 1.64, 11.36], [3.24, 2.53, 4.99], [6.87, 7.09, 6.77], [1.7, 9.83, 5.33], [10.68, 11.24, 1.52], [10.56, 3.88, 1.05]]}}, "density": {"method": "It's an input.", "g_per_cm3": 2.51}, "pressure": {"method": "The static pressure at that density, in r²SCAN+rVV10 by our DFT code.", "known_error": "It was within 1.5 GPa of VASP's in 19 films. It depends on the quench, and isn't a prediction of a deposited film's stress.", "gpa": -2.6}, "thermal_conductivity": {"method": "Calculated by the harmonic theory of Allen and Feldman, in r²SCAN+rVV10 without spin, by our plane-wave PAW DFT code. That relaxed the cell's atoms again at its volume, to 0.003 eV/Å, and found its force constants by perturbation theory, at 500 eV and the k-point (¼, ¼, ¼). They were interpolated to 4×4×4 wavevectors. The long-ranged forces of the Born charges are left out in this cell, where the filled and empty levels at that k-point, which may be a defect's, lie within 0.5 eV, and the levels there are smeared by 0.05 eV. A mode's diffusivity sums its couplings to the others by the heat flux, and we gave that sum's delta function a Gaussian's standard deviation of 1.3 meV, which is four spacings of the lower half of the modes. The modes have Bose–Einstein statistics, and the structure is frozen at every temperature. Anharmonicity, the long free paths of sound waves, any electrons' heat and a film's interfaces are left out.", "known_error": "It failed its check, and can read far too low. For 17 films of silicon nitride, silicon and carbon at room temperature, it gave a median 0.7 of the measured value, and 0.4 to 1.0 for eight in ten. It told them apart no better than one constant does. Hydrogenated silicon came out at a third of the measured value, and a bulk diamond-like carbon at under a tenth. Three carbon films read 0.8 to 1.5 at room temperature, and 0.4 to 0.9 at 100 K.", "cautions": ["Some of these results are doubtful; see the notes after them."], "at_300_k_w_per_m_k": 0.776, "along_x_y_and_z_at_300_k_w_per_m_k": [0.773, 0.79, 0.767], "by_temperature_w_per_m_k": {"100 K": 0.394, "150 K": 0.563, "200 K": 0.669, "250 K": 0.734, "300 K": 0.776, "400 K": 0.825, "500 K": 0.85, "600 K": 0.864}, "notes_on_the_results": {"cautions": ["In this cell, halving or doubling the Gaussian changes the value at 100 K by 14%."]}}, "run_times": ["r²SCAN+rVV10 relaxation, perturbation theory and Allen–Feldman sums in our DFT code (100 atoms): 576 s on 16 vCPUs (AMD EPYC)."]}